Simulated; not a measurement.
{"material": "amorphous Si₆₄H₂₄C₁₂ at 2.079 g/cm³", "family": "covalent amorphous films", "design": {"base": "Si", "second": "H", "second_percent": 24, "third": "C", "third_percent": 12, "fourth": null, "fourth_percent": 0, "packing": 92}, "nominal_atomic_percent": {"C": 12.0, "H": 24.0, "Si": 64.0}, "method": "One cell of this glass, which learned potentials quenched from the melt and DFT then relaxed. One cell's values scatter about the glass's. Springs hindered gas molecules from forming while it was hot, and where there is Si they also hinder any O from bonding to C or H. The density is an input. So fast a quench leaves far more dangling bonds than a real film has, and the composition may really crystallise or unmix. VASP then calculated the cells in r²SCAN+rVV10 at one k-point, without spin. A cell counts as relaxed if no force is over 0.15 eV/Å. A learned potential proposes how the ions follow a strain or a field, and directions in which it slides are pinned. That can leave one cell's modulus a fifth too high. The moduli are Voigt's averages, an upper bound. Neighbours are counted within 0.4 Å of the sum of their covalent radii but not across four-membered rings, and their means are over the atoms other than hydrogen. The mean bond length averages each kind of bond's median, and leaves out bonds to hydrogen. The formation energy is from the elements' crystals and molecules, whose runs had their own cutoff and k-meshes, with no correction. The electrons' responses are plain r²SCAN's. The spectrum is of independent electrons on a finer mesh, with the empty bands raised by HSE06's shift. The index is at 633 nm, from ε∞ in a finite field, with that spectrum's dispersion. A defect's absorption can pull a cell's index below √ε∞.", "check_against_measurements": {"summary": "Against measurements on deposited films, at their measured densities, this method's mean error, and its root-mean-square error in a change, were: Young's modulus 15% high and 31% (9 cases, and 4 with no value); index 31% high and 76% (10 cases, and 7 with no value); dielectric constant κ 4% low and 23% (13 cases, and 1 with no value). Over amorphous materials of all sorts, they were 1% high and 2% for 50 bond lengths, and 1% high and 13% for 53 coordination numbers. The index did no better than predicting no change. No formation energy or thermal conductivity was compared.", "properties": {"Young's modulus": {"bar": "missed, with an error in a change of 31%, against a bar of 22% and 143% for predicting no change", "least_change_taken_as_resolved": "37%"}, "dielectric constant κ": {"bar": "missed, with an error in a change of 23%, against a bar of 15% and 40% for predicting no change", "least_change_taken_as_resolved": "27%"}, "mean bond length": {"bar": "missed, with an error in a change of 2.7% among films, against a bar of 2% and 22% for predicting no change", "least_change_taken_as_resolved": "4%"}, "mean coordination number": {"bar": "missed, with an error in a change of 13% (15% among films), against a bar of 10% and 69% for predicting no change", "least_change_taken_as_resolved": "17%"}}, "failed": {"refractive index": "an error in a change of 76%, against a bar of 3.5% and 18% for predicting no change"}}, "caution": "Some of these results are doubtful; see the notes after them.", "atoms_in_the_cell": {"C": 14, "H": 28, "Si": 75}, "density_g_per_cm3": 2.079, "youngs_modulus_gpa": 77.673, "mean_coordination": 3.91, "mean_bond_length_angstrom": 2.275, "formation_energy_ev_per_atom": 0.209, "pressure_gpa": -1.201, "bulk_modulus_gpa": 51.083, "shear_modulus_gpa": 31.154, "hse06_gap_between_levels_at_gamma_ev": 0.457, "failures": ["It gave no response to a field. Its ε∞ was very uneven or far too large, as a level in the gap can make it, and is left out."], "structure_from_the_learned_potential": {"cubic_cell_side_angstrom": 12.252, "positions_angstrom": {"C": [[6.419, 11.891, 6.88], [1.886, 0.267, 4.926], [6.797, 9.658, 2.546], [9.858, 10.618, 2.169], [5.554, 9.17, 5.668], [2.24, 8.544, 4.001], [7.65, 11.951, 4.091], [5.073, 10.52, 5.089], [5.106, 11.653, 6.116], [8.569, 9.26, 4.796], [3.314, 4.274, 4.713], [6.146, 2.614, 5.663], [9.067, 10.189, 5.909], [6.681, 8.177, 3.007]], "H": [[5.952, 3.673, 5.551], [0.96, 4.537, 0.744], [4.469, 3.033, 8.017], [1.331, 11.694, 4.479], [6.4, 0.708, 7.121], [1.009, 0.165, 7.199], [2.753, 9.391, 3.548], [3.849, 5.111, 5.169], [7.142, 2.479, 6.087], [4.295, 11.486, 6.834], [2.952, 7.993, 4.618], [11.93, 10.976, 5.914], [5.673, 7.778, 2.81], [2.38, 12.157, 5.821], [4.028, 10.404, 4.789], [4.027, 3.467, 4.553], [10.516, 11.139, 9.943], [0.328, 11.888, 11.172], [5.79, 9.287, 6.733], [1.45, 8.916, 4.656], [4.834, 0.33, 5.608], [2.514, 2.374, 2.522], [2.288, 3.836, 7.25], [2.95, 4.597, 3.737], [6.089, 2.125, 4.693], [4.728, 8.453, 5.651], [5.398, 2.2, 6.329], [2.661, 0.559, 4.21]], "Si": [[4.376, 10.866, 9.475], [11.968, 9.731, 12.137], [0.099, 2.561, 10.562], [0.833, 2.404, 2.905], [0.095, 5.351, 8.879], [10.014, 3.859, 1.058], [12.073, 0.812, 1.624], [11.472, 9.823, 2.812], [10.75, 1.875, 12.23], [1.348, 6.545, 11.497], [12.166, 5.928, 3.341], [8.955, 3.481, 3.337], [7.193, 3.033, 9.776], [9.063, 4.366, 9.23], [4.146, 9.049, 0.387], [8.368, 10.344, 3.25], [6.555, 11.328, 8.69], [11.326, 6.543, 10.687], [9.511, 0.617, 7.513], [0.8, 1.805, 5.196], [6.001, 11.125, 3.57], [7.127, 4.961, 3.448], [5.647, 4.059, 1.754], [5.224, 4.063, 8.789], [6.988, 8.24, 4.876], [8.061, 11.789, 5.947], [12.211, 4.25, 1.818], [10.423, 7.404, 6.829], [9.038, 0.3, 11.6], [7.654, 9.281, 9.178], [1.894, 3.737, 5.816], [11.157, 3.36, 8.697], [0.422, 6.765, 7.075], [4.115, 2.25, 1.77], [6.267, 7.397, 9.482], [2.592, 9.856, 8.251], [5.091, 0.066, 1.789], [7.785, 6.82, 2.158], [7.977, 9.107, 11.579], [10.16, 4.006, 5.452], [10.399, 0.01, 3.021], [0.836, 11.458, 8.312], [11.026, 2.198, 6.63], [1.631, 4.484, 10.415], [3.353, 0.112, 11.0], [10.796, 11.079, 8.479], [8.366, 1.141, 3.075], [8.031, 0.81, 9.452], [3.222, 11.155, 0.789], [8.979, 5.468, 6.972], [0.043, 8.611, 10.088], [1.162, 0.471, 10.254], [9.331, 5.438, 11.413], [7.326, 6.75, 11.981], [4.282, 2.171, 11.699], [0.046, 5.111, 5.471], [7.342, 0.85, 0.935], [10.78, 10.756, 5.012], [2.344, 7.883, 9.701], [5.319, 6.178, 7.648], [4.905, 5.667, 0.209], [0.919, 11.048, 1.433], [3.94, 4.256, 10.725], [6.563, 2.779, 12.136], [4.458, 8.701, 10.37], [9.749, 10.45, 0.264], [1.575, 7.402, 2.678], [6.952, 6.072, 5.796], [9.483, 9.383, 7.615], [3.026, 7.042, 0.883], [6.284, 9.943, 0.766], [11.902, 8.01, 1.456], [10.114, 8.231, 4.632], [10.149, 7.027, 2.678], [2.742, 7.527, 7.448]]}}, "structure_relaxed_by_dft": {"cubic_cell_side_angstrom": 12.252, "positions_angstrom": {"C": [[6.389, 11.902, 6.863], [1.843, 0.206, 4.898], [6.771, 9.641, 2.546], [9.831, 10.589, 2.146], [5.572, 9.193, 5.68], [2.252, 8.57, 3.965], [7.639, 11.952, 4.07], [5.054, 10.528, 5.089], [5.065, 11.665, 6.114], [8.578, 9.258, 4.784], [3.296, 4.283, 4.725], [6.137, 2.631, 5.652], [9.074, 10.221, 5.901], [6.705, 8.155, 3.0]], "H": [[5.91, 3.685, 5.525], [0.997, 4.431, 0.761], [4.486, 3.0, 8.028], [1.276, 11.664, 4.402], [6.405, 0.727, 7.082], [1.132, 0.117, 7.28], [2.709, 9.444, 3.492], [3.805, 5.133, 5.195], [7.13, 2.531, 6.099], [4.264, 11.487, 6.847], [3.02, 8.039, 4.54], [11.906, 11.035, 5.945], [5.706, 7.721, 2.791], [2.33, 12.044, 5.78], [4.01, 10.385, 4.786], [4.035, 3.504, 4.53], [10.498, 11.26, 9.955], [0.342, 11.868, 11.26], [5.84, 9.33, 6.737], [1.484, 8.908, 4.67], [4.786, 0.343, 5.6], [2.352, 2.361, 2.602], [2.297, 3.761, 7.279], [2.9, 4.617, 3.76], [6.116, 2.132, 4.681], [4.747, 8.469, 5.713], [5.38, 2.202, 6.305], [2.626, 0.534, 4.198]], "Si": [[4.415, 10.91, 9.51], [11.939, 9.696, 12.12], [0.086, 2.532, 10.543], [0.771, 2.386, 2.936], [0.1, 5.351, 8.922], [10.013, 3.861, 1.026], [12.053, 0.804, 1.618], [11.43, 9.748, 2.751], [10.733, 1.868, 12.221], [1.392, 6.475, 11.537], [12.23, 5.897, 3.366], [8.977, 3.489, 3.343], [7.205, 3.097, 9.776], [9.083, 4.403, 9.194], [4.118, 9.057, 0.366], [8.346, 10.332, 3.237], [6.565, 11.346, 8.681], [11.377, 6.624, 10.734], [9.476, 0.632, 7.498], [0.786, 1.759, 5.226], [5.985, 11.116, 3.563], [7.164, 4.979, 3.459], [5.705, 4.066, 1.772], [5.217, 4.059, 8.788], [6.989, 8.249, 4.866], [8.03, 11.794, 5.928], [12.201, 4.237, 1.818], [10.486, 7.456, 6.82], [9.027, 0.288, 11.586], [7.657, 9.303, 9.149], [1.904, 3.683, 5.84], [11.16, 3.368, 8.684], [0.448, 6.714, 7.091], [4.207, 2.244, 1.884], [6.269, 7.412, 9.455], [2.657, 9.806, 8.327], [5.135, 0.024, 1.756], [7.84, 6.818, 2.155], [7.927, 9.139, 11.563], [10.177, 4.016, 5.452], [10.386, 12.235, 2.975], [0.841, 11.392, 8.364], [11.015, 2.19, 6.633], [1.652, 4.429, 10.413], [3.364, 0.151, 11.013], [10.792, 11.109, 8.495], [8.383, 1.146, 3.08], [8.017, 0.852, 9.446], [3.211, 11.16, 0.783], [9.015, 5.514, 6.955], [12.182, 8.751, 9.974], [1.153, 0.427, 10.293], [9.358, 5.468, 11.388], [7.341, 6.764, 11.989], [4.266, 2.208, 11.776], [0.069, 5.066, 5.487], [7.343, 0.91, 0.939], [10.755, 10.825, 5.028], [2.301, 7.856, 9.74], [5.306, 6.177, 7.634], [4.977, 5.677, 0.223], [0.889, 11.04, 1.452], [3.955, 4.264, 10.739], [6.538, 2.798, 12.115], [4.432, 8.707, 10.35], [9.728, 10.436, 0.232], [1.576, 7.402, 2.655], [6.955, 6.077, 5.775], [9.498, 9.412, 7.616], [3.088, 7.023, 0.9], [6.24, 9.974, 0.775], [11.934, 7.933, 1.39], [10.126, 8.253, 4.602], [10.219, 6.99, 2.688], [2.764, 7.473, 7.497]]}}, "notes_on_the_results": {"known_limit": "A later test found that the cells of amorphous Si₆₄H₂₄C₁₂ at 2.079 g/cm³ (a packing of 92) have partly unmixed. On average, Si is 92% of the atoms in a cell's richer half and 42% in the other, where a random mix would give about 71% and 57%. The means over the cells may therefore depend on their size, and needn't be a uniform film's. "}, "run_times": ["melt and quenches on learned NEPs in LAMMPS, and an anneal on PET-MAD-S 1.6, 6 runs (116 to 117 atoms): 2,950 to 6,928 s each on 4 vCPUs (AMD EPYC, Intel Xeon).", "r²SCAN+rVV10 relaxation in VASP, 6 runs (116 to 117 atoms): 490 to 1,920 s each on 16 vCPUs (AMD EPYC, Intel Xeon).", "r²SCAN response to a field in VASP, 2 runs (117 atoms): 2,013 to 3,257 s each on 16 vCPUs (AMD EPYC).", "r²SCAN+rVV10 force constants in VASP, 2 runs (117 atoms): 991 to 1,248 s each on 16 vCPUs (AMD EPYC).", "r²SCAN+rVV10 elastic constants in VASP, 6 runs (116 to 117 atoms): 1,071 to 1,768 s each on 16 vCPUs (AMD EPYC).", "HSE06 levels in VASP, 4 runs (116 to 117 atoms): 95 to 180 s each on 16 vCPUs (AMD EPYC, Intel Xeon).", "r²SCAN optical spectrum in VASP, 4 runs (116 to 117 atoms): 366 to 781 s each on 16 vCPUs (AMD EPYC, Intel Xeon).", "r²SCAN response to a field in VASP, with no result, 2 runs: 57 to 100 s each on 16 vCPUs (AMD EPYC, Intel Xeon)."]}